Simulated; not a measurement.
{"formula": "AgAu4Zn15", "space_group": "P4/mmm", "property": "electric field gradients and quadrupole couplings", "method": {"name": "r²SCAN", "program": "dft", "known_error": "In our tests on 74 crystals, 83 quadrupole couplings of various elements lay typically 10% from the measured ones, and within 25% four times in five, though small ones can be far off."}, "notes": ["Spin–orbit coupling is left out, which can move the gradients at and beside Au. In our tests it moved some heavy elements' by next to nothing, and Bi's in Bi₂Se₃ by over half."], "caution": "Some of these results are doubtful; see the notes after them.", "structure": {"cell": {"a": 3.896, "c": 19.517}, "sites": [["Ag", "1a", 0, 0, 0], ["Au", "2g", 0, 0, 0.1986], ["Au", "2g", 0, 0, 0.4004], ["Zn", "1c", 0.5, 0.5, 0], ["Zn", "2e", 0, 0.5, 0.5], ["Zn", "2h", 0.5, 0.5, 0.2016], ["Zn", "2h", 0.5, 0.5, 0.3993], ["Zn", "4i", 0, 0.5, 0.1002], ["Zn", "4i", 0, 0.5, 0.2998]], "relaxed_in": "r²SCAN", "starting_structure": "a calculated one from the Alexandria database"}, "values": {"sites": null}, "ground_state": {"method": "r²SCAN", "program": "dft", "energy_above_hull_meV_per_atom": 51, "magnetic_order": "none"}, "notes_on_the_results": {"notes": ["The gradients are for atoms at rest. Vzz is the tensor's principal value of largest size, in 10²¹ V/m², and η its asymmetry. C_Q is the size of eQVzz/h, for ¹⁹⁷Au, which has spin 3/2 and Q = +547 mb (Stone, IAEA, INDC(NDS)-0833, 2021). A site's number counts its element's sites in the structure's order. None is given as a value, since a gradient at Au didn't settle.", "The gradient at Au1 didn't settle, since its Vzz of about −1.49 changes by 0.51 on a coarser mesh of k-points.", "The gradient at Au2 didn't settle, since its Vzz of about −0.07 changes by 0.16 on a coarser mesh of k-points.", "Vzz at other sites: Ag +0.85, Zn1 −0.42, Zn2 +0.89, Zn3 +1.06, Zn4 +0.74, Zn5 +0.65, Zn6 +0.50.", "At another element's site that isn't called unsure, a coarser mesh of k-points may change the gradient by up to a quarter, or by 0.04 × 10²¹ V/m² where it is small."]}, "run_times": {"this_property": ["r²SCAN single point with electric field gradients, 2 runs (20 atoms, 800 eV cutoff): 37 s (676 k-points) and 67 s (324 k-points) on 16 vCPUs."]}}